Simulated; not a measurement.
{"title": "On α-AlF₃(01-12) with one added AlF₃ unit, HCOOH hands one HCOO to one Al atom, and leaves with one of the surface's halogen atoms", "sort": "barrier of a ligand exchange", "process": "A model of a step in thermal atomic layer etching. Materials and reagents are varied systematically, so this pair needn't be a known or workable etch.", "equation": "F* + HCOOH → HCOO* + HF", "notation": "A star marks what is bound to the surface. Each gas is the one written molecule, though some would condense or form dimers, as those of Al and Ga do strongly.", "surface": "α-AlF₃(01-12) with one added AlF₃ unit. The reacting atom is the added Al. It starts with 5 F as neighbours, of which 1 F is terminal. Only paths that hand the ligand to that atom were searched.", "series": [{"series": "On fluorides and fluorinated surfaces, HCOOH hands one HCOO to a metal atom, and leaves with one of the surface's halogen atoms", "what_changes": "the surface", "here": "α-AlF₃(01-12) with one added AlF₃ unit"}, {"series": "On surfaces of AlF₃, HCOOH hands one HCOO to a metal atom, and leaves with one of the surface's halogen atoms", "what_changes": "the face or the site", "here": "α-AlF₃(01-12) with one added AlF₃ unit"}, {"series": "On α-AlF₃(01-12) with one added AlF₃ unit, HL hands one L to one Al atom, and leaves with one of the surface's halogen atoms", "what_changes": "the ligand L", "here": "HCOO"}], "method": {"slab": "The slab was cut from the crystal, at r²SCAN+rVV10's lattice, as a stoichiometric and nonpolar one whose ending the learned potential PET-MAD chose. Both its sides were relaxed in r²SCAN+rVV10 before its lowest atoms were held. One formula unit was then put on top, in the lowest place that the potential found, as a model of a rough surface. For this record DFT relaxed all but the 56 held atoms of the slab's 196 (Al₄₉F₁₄₇), in a periodic cell of 13.87 by 13.87 Å at 88° (1.92 nm²) that is 27.5 Å high.", "dft": "Plane-wave PAW DFT, with a cutoff of 570 eV (around which the plane waves fade out), the Γ point alone, Gaussian smearing of 0.02 eV and a dipole correction. Each gas is one molecule in a box, at the same cutoff. Structures were converged on r²SCAN+rVV10's own forces, to 0.03 eV/Å unless a doubt says otherwise, by our optimiser, in which a learned potential only chooses the next point. Each energy is then a single point with a search for lower electronic states, magnetic ones included. The values in HSE06-D3(BJ), rev-vdW-DF2, RPBE and ωB97M-V are such single points on r²SCAN+rVV10's structures, and not those methods' own minima or saddles. RPBE has no dispersion term, so can put a state that dispersion binds, as it does a large adsorbed molecule, far too high.", "search": "Paths were searched with the potential PET-MAD (PET-MAD-S 1.6, learned from r²SCAN without spin), with D3(BJ) added. From 30 choices of reacting atoms it relaxed 224 poses with the bonds half made, tried to climb from 35 of them to saddles, and drove the bonds from 20 other starts, and found 19 paths, repeats included. The choices were of these sorts: H goes to a terminal F of the same Al atom; H goes to a bridging F of the same Al atom; H goes to a bridging F that isn't bonded to that Al atom. 7 of the lowest paths were then tried in DFT. The record gives one that runs downhill from the gas if there is one, and otherwise the lowest, preferring those without side reactions. Each saddle has a negative curvature in DFT, and was followed down on both sides. A lower path, or another reaction altogether, may exist. Any barrier between the gas and the path's start wasn't searched for in DFT. Where a path's products lie above its saddle, it was ranked mostly by their energy in the potential. The potential also searched for deeper bound states, from about 30 starts in which the ligand had already passed. By the potential, none was deep enough for its rise to the products to exceed the path's largest.", "zero_point_terms": "They are harmonic, from the vibrations of 11 atoms at and around the reacting bonds, with all the others held.", "warnings": "The optimiser's points go through the program's interface for dynamics, which can warn of a trajectory's energy whenever the search jumps to an unrelated structure. A real change of electronic state at a given structure shows against its single point, and is then listed as a doubt."}, "known_errors": ["This sort missed our check against the temperatures at which chlorosilanes begin to exchange Cl for F on fluoride powders, which tests only an order. Over 14 cases, the path's highest point over the free reagent in r²SCAN+rVV10 put 16 of 22 like pairs (73%) in the measured order, where the mark was 75% and chance gives 50%. No other reagent or sort of surface was tested. Si(CH₃)₄, which doesn't react, lay above SiCl₄ on 5 of the 5 fluorides that have both values, where the mark was 5 of 6. No single step's measured barrier was found.", "A search with twice the effort and another seed led DFT to a highest saddle or a product over 0.1 eV lower in 8 of 28 repeated cases (by up to 1.19 eV), and to another sort of outcome in 3. On bare oxides alone, it found a lower one in 4 of 7. A finer k-mesh changed 14 cases' energies by 0.003 eV on average (0.4% of their mean size), and by at most 0.01.", "Molecules and crystals passed our check of the changes between like cases, against measured or tabulated enthalpies, which include the vibrations that these energies lack. r²SCAN+rVV10's mean errors, with their shares of the enthalpies' mean size, were 0.17 eV (5%) for 19 sublimations of halides, 0.10 eV (9%) for 13 gaseous dimers and adducts, 0.31 eV (33%) for 9 gas reactions that each exchange two to four F for Cl (half of it from InF₃ alone) and 0.33 eV (35%) for 4 reactions that form gaseous acetylacetonates. In the first two groups its values mostly lie above the enthalpies. On r²SCAN+rVV10's structures the four shares were 4, 8, 50 and 52% in HSE06-D3(BJ); 11, 10, 39 and 46% in rev-vdW-DF2; 43, 42, 41 and 53% in RPBE; 4, 5, 35 and 24% in ωB97M-V.", "Energies are electronic ones, extrapolated to no smearing, with no zero-point, thermal or entropy terms and no spin–orbit coupling. They hold for this slab and coverage, and the slab's size wasn't varied for this case."], "doubts": ["Some of these results are doubtful; see the notes after them."], "reacting_bonds": {"site_and_mechanism": "H goes to a terminal F of the same Al atom", "bonds_to_form": ["O200–Al193", "H197–F195"], "bonds_to_break": ["H197–O198"], "bonds_free_to_break_or_stay": ["F195–Al193"]}, "outcome": "Two saddles were found on the path. The step's largest rise is from the adsorbed complex to the products apart.", "values": [{"quantity": "barrier", "definition": "The energy of saddle 1 less that of the adsorbed complex. It's the path's largest rise from a minimum to a later saddle. The path itself starts 1.53 eV above the latter, and no barrier between those two was calculated. Each method takes its own largest such value, among the sound states that it calculated, so in RPBE it's from the adsorbed complex to saddle 2.", "eV": {"r²SCAN+rVV10": 2.24, "HSE06-D3(BJ)": 2.12, "rev-vdW-DF2": 2.03, "RPBE": 1.67, "ωB97M-V": 2.21}, "agreement": "The slab's 4 methods with dispersion span 0.21 eV, or 9% of r²SCAN+rVV10's value.", "zero_point_term_to_add_eV": {"r²SCAN+rVV10": -0.08}}, {"quantity": "saddle's energy from the gas", "definition": "The energy of saddle 1 less that of the reactants apart. It's negative where the saddle lies below the gas's level. Each method takes its own largest such value, among the sound states that it calculated, so in RPBE it's from the reactants apart to saddle 2.", "eV": {"r²SCAN+rVV10": 0.07, "HSE06-D3(BJ)": 0.12, "rev-vdW-DF2": 0.15, "RPBE": 0.52, "ωB97M-V": 0.12}, "agreement": "The slab's 4 methods with dispersion agree on the sign, and span 0.08 eV. RPBE, without dispersion, has the same sign as r²SCAN+rVV10.", "zero_point_term_to_add_eV": {"r²SCAN+rVV10": 0.01}}, {"quantity": "reverse barrier", "definition": "The energy of saddle 1 less that of the path's end. It's the largest such rise on the way back from the path's end. Each method takes its own largest such value, among the sound states that it calculated, so in RPBE it's from the path's end to saddle 2.", "eV": {"r²SCAN+rVV10": 1.15, "HSE06-D3(BJ)": 1.01, "rev-vdW-DF2": 1.0, "RPBE": 0.74, "ωB97M-V": 1.08}, "agreement": "The slab's 4 methods with dispersion span 0.15 eV, or 13% of r²SCAN+rVV10's value.", "zero_point_term_to_add_eV": {"r²SCAN+rVV10": 0.02}}, {"quantity": "largest rise", "definition": "Each method's own largest rise from one state to a later one, between the reactants and the products, among the states that it calculated. In r²SCAN+rVV10 it's from the adsorbed complex to the products apart.", "eV": {"r²SCAN+rVV10": 2.72, "HSE06-D3(BJ)": 2.52, "rev-vdW-DF2": 2.44, "RPBE": 1.81, "ωB97M-V": 2.6}, "agreement": "The slab's 4 methods with dispersion span 0.28 eV, or 10% of r²SCAN+rVV10's value.", "zero_point_term_to_add_eV": {"r²SCAN+rVV10": -0.17}}, {"quantity": "adsorption energy", "definition": "The energy of the adsorbed complex less that of the reactants apart. It's negative where the gas binds, before it reacts. Only places near the reacting sites were searched.", "eV": {"r²SCAN+rVV10": -2.16, "HSE06-D3(BJ)": -2.01, "rev-vdW-DF2": -1.88, "RPBE": -1.15, "ωB97M-V": -2.09}, "agreement": "The slab's 4 methods with dispersion agree on the sign, and span 0.28 eV, or 13% of r²SCAN+rVV10's value. RPBE, without dispersion, has the same sign as r²SCAN+rVV10.", "zero_point_term_to_add_eV": {"r²SCAN+rVV10": 0.08}}, {"quantity": "reaction energy", "definition": "The energy of the products apart less that of the reactants apart. It's negative where the step releases energy. The surface after was relaxed from this path's end, and may not be in its lowest form.", "eV": {"r²SCAN+rVV10": 0.55, "HSE06-D3(BJ)": 0.52, "rev-vdW-DF2": 0.55, "RPBE": 0.66, "ωB97M-V": 0.51}, "agreement": "The slab's 4 methods with dispersion agree on the sign, and span 0.04 eV, or 7% of r²SCAN+rVV10's value. RPBE, without dispersion, has the same sign as r²SCAN+rVV10.", "zero_point_term_to_add_eV": {"r²SCAN+rVV10": -0.08}}, {"quantity": "reaction energy before anything leaves", "definition": "The energy of the path's end less that of the reactants apart.", "eV": {"r²SCAN+rVV10": -1.07, "HSE06-D3(BJ)": -0.9, "rev-vdW-DF2": -0.85, "RPBE": -0.22, "ωB97M-V": -0.96}, "agreement": "The slab's 4 methods with dispersion agree on the sign, and span 0.22 eV, or 21% of r²SCAN+rVV10's value. RPBE, without dispersion, has the same sign as r²SCAN+rVV10.", "zero_point_term_to_add_eV": {"r²SCAN+rVV10": -0.02}}, {"quantity": "desorption energy of what leaves", "definition": "The energy of the products apart less that of the path's end. It includes the surface's relaxation afterwards, and no barrier to it was searched for.", "eV": {"r²SCAN+rVV10": 1.63, "HSE06-D3(BJ)": 1.41, "rev-vdW-DF2": 1.4, "RPBE": 0.88, "ωB97M-V": 1.48}, "agreement": "The slab's 4 methods with dispersion agree on the sign, and span 0.23 eV, or 14% of r²SCAN+rVV10's value. RPBE, without dispersion, has the same sign as r²SCAN+rVV10.", "zero_point_term_to_add_eV": {"r²SCAN+rVV10": -0.07}}, {"quantity": "reaction energy once the surface has settled", "definition": "The same equation's energy, with the surface after in the lowest form that a separate search found for the ligand on that atom. It was relaxed by DFT, at a cutoff of 570 eV throughout, and no path to it was calculated. This record's doubts don't cover that form. In that form the metal atom has moved by 4.6 Å, and the value includes that.", "eV": {"r²SCAN+rVV10": -0.57, "rev-vdW-DF2": -0.57, "RPBE": -0.27, "HSE06-D3(BJ)": -0.58, "ωB97M-V": -0.63}, "agreement": "The slab's 4 methods with dispersion agree on the sign, and span 0.06 eV, or 11% of r²SCAN+rVV10's value. RPBE, without dispersion, has the same sign as r²SCAN+rVV10."}], "rate_constants": {"about": "log₁₀ of rates in s⁻¹ over one saddle at one site, by harmonic transition-state theory. Each takes its method's energies, and r²SCAN+rVV10's quantum vibrations of the atoms that the zero-point terms cover, with those under 50 cm⁻¹ raised to that. The spread is that of the methods with dispersion. It isn't the whole error, since tunnelling, other paths, anharmonic motion and the other atoms' entropy are left out. None is given where a barrier is too low for the theory, or from a molecule that the method binds by under 3kT. They haven't been checked against measurements, and aren't rates of growth or etching.", "tables": [{"of": "From the adsorbed complex over saddle 1. The molecule can desorb instead, so this doesn't rank gases by how readily they react. The products lie above this saddle, so the whole step can be far slower. In RPBE another of the path's rises is larger, so there the step can be slower than this.", "rates": [{"celsius": 150, "log10_per_second": {"r²SCAN+rVV10": -12.4, "HSE06-D3(BJ)": -11.1, "rev-vdW-DF2": -10.0, "RPBE": -5.2, "ωB97M-V": -12.1}, "spread_in_decades": 2.4}, {"celsius": 250, "log10_per_second": {"r²SCAN+rVV10": -7.4, "HSE06-D3(BJ)": -6.3, "rev-vdW-DF2": -5.4, "RPBE": -1.6, "ωB97M-V": -7.1}, "spread_in_decades": 2.0}, {"celsius": 350, "log10_per_second": {"r²SCAN+rVV10": -4.0, "HSE06-D3(BJ)": -3.1, "rev-vdW-DF2": -2.4, "RPBE": 0.9, "ωB97M-V": -3.8}, "spread_in_decades": 1.6}]}, {"of": "Backwards from the path's end over saddle 1. The molecule can desorb instead, so this doesn't rank gases by how readily they react. In RPBE another of the path's rises is larger, so there the step can be slower than this.", "rates": [{"celsius": 150, "log10_per_second": {"r²SCAN+rVV10": -1.0, "HSE06-D3(BJ)": 0.5, "rev-vdW-DF2": 0.7, "RPBE": 4.2, "ωB97M-V": -0.2}, "spread_in_decades": 1.7}, {"celsius": 250, "log10_per_second": {"r²SCAN+rVV10": 1.7, "HSE06-D3(BJ)": 3.0, "rev-vdW-DF2": 3.1, "RPBE": 5.9, "ωB97M-V": 2.3}, "spread_in_decades": 1.4}, {"celsius": 350, "log10_per_second": {"r²SCAN+rVV10": 3.6, "HSE06-D3(BJ)": 4.6, "rev-vdW-DF2": 4.7, "RPBE": 7.1, "ωB97M-V": 4.1}, "spread_in_decades": 1.1}]}]}, "states": {"about": "All of these are r²SCAN+rVV10's, unless a key names another method. An atom's number is its place in the cell, and a bonded neighbour is any atom within about 1.3 times the sum of the covalent radii, which at a saddle can be a mere contact. Energies count from the surface before the step, with any arriving gas far away. An imaginary wavenumber is from DFT's curvature along a direction that the optimiser's model gave, so its size is a lower limit. Stiff vibrations are the harmonic ones above 1300 cm⁻¹, of the atoms around the reacting bonds alone. A slab's gap and edges are those of the whole thin slab at its k-points, surface states and underside included, so they aren't the material's own. Where a molecule has no bound empty level, its LUMO is a state of its box. The dipole is the whole cell's, and is positive where its positive end is on top.", "in_order": [{"state": "the surface before the step", "is": "a minimum", "lengths_Å": {"F195–Al193": 1.63}, "bonded_neighbours_Å": {"Al193": "F195 1.63, F181 1.83, F196 1.84, F194 1.84, F183 1.85", "F195": "Al193 1.63"}, "bader_charges_e": {"Al193": 2.64, "F195": -0.86}, "gap_eV": {"r²SCAN+rVV10": 6.67, "HSE06-D3(BJ)": 8.11}, "band_edges_from_the_vacuum_eV": {"r²SCAN+rVV10": {"highest_filled": -9.94, "lowest_empty": -3.27}, "HSE06-D3(BJ)": {"highest_filled": -11.13, "lowest_empty": -3.02}}, "dipole_e_Å": 0.18}, {"state": "the arriving gas", "is": "a molecule of CH₂O₂", "lengths_Å": {"H197–O198": 0.97}, "stiff_vibrations_per_cm": [1302, 1403, 1809, 3031, 3710], "bonded_neighbours_Å": {"H197": "O198 0.97", "O198": "H197 0.97, C199 1.34", "O200": "C199 1.20"}, "bader_charges_e": {"H197": 0.59, "O198": -1.15, "O200": -1.21}, "homo_lumo_gap_eV": {"r²SCAN+rVV10": 6.06, "HSE06-D3(BJ)": 7.47}}, {"state": "the adsorbed complex", "is": "a minimum off the path, the lowest that was found with the gas whole, which may lie at another site", "energy_eV": -2.16, "lengths_Å": {"H197–O198": 1.01, "O200–Al42": 1.83, "H197–F179": 1.55}, "stiff_vibrations_per_cm": [1303, 1424, 1462, 1709, 3035, 3158], "bonded_neighbours_Å": {"Al42": "F167 1.78, F168 1.80, F165 1.82, F164 1.82, F166 1.82, O200 1.83", "F179": "Al30 1.71", "H197": "O198 1.01", "O198": "H197 1.01, C199 1.28", "O200": "C199 1.23, Al42 1.83"}, "bader_charges_e": {"Al42": 2.66, "F179": -0.86, "H197": 0.68, "O198": -1.2, "O200": -1.37, "sum over the atoms from the gas": 0.01}, "gap_eV": {"r²SCAN+rVV10": 6.41, "HSE06-D3(BJ)": 7.97}, "dipole_e_Å": 0.8, "other_bonds_since_the_reactants": "Al42–O200 formed"}, {"state": "the path's start", "is": "a minimum", "energy_eV": -0.63, "lengths_Å": {"O200–Al193": 1.97, "H197–F195": 1.51, "H197–O198": 1.01, "F195–Al193": 1.72}}, {"state": "saddle 1", "is": "a saddle", "energy_eV": 0.07, "lengths_Å": {"O200–Al193": 1.72, "H197–F195": 0.97, "H197–O198": 1.5, "F195–Al193": 2.74}, "angles_deg": {"F195–Al193–O200": 77, "O198–H197–F195": 165, "Al193–F195–H197": 94}, "imaginary_wavenumber_per_cm": 50, "stiff_vibrations_per_cm": [1345, 1418, 1699, 3006, 3057], "bonded_neighbours_Å": {"Al193": "O200 1.72, F196 1.82, F183 1.83, F181 1.85, F194 1.88", "F195": "H197 0.97", "H197": "F195 0.97", "O198": "C199 1.22", "O200": "C199 1.30, Al193 1.72"}, "bader_charges_e": {"Al193": 2.64, "F195": -0.79, "H197": 0.73, "O198": -1.21, "O200": -1.42}, "gap_eV": {"r²SCAN+rVV10": 5.37, "HSE06-D3(BJ)": 6.58}, "dipole_e_Å": 0.56}, {"state": "intermediate 1", "is": "a minimum", "energy_eV": -0.79, "lengths_Å": {"O200–Al193": 1.84, "H197–F195": 1.39, "H197–O198": 1.06, "F195–Al193": 4.73}, "other_bonds_since_the_reactants": "Al44–F195 and F174–Al193 formed"}, {"state": "saddle 2", "is": "a saddle", "energy_eV": -0.56, "lengths_Å": {"O200–Al193": 1.75, "H197–F195": 0.96, "H197–O198": 1.97, "F195–Al193": 4.77}, "angles_deg": {"F195–Al193–O200": 79, "O198–H197–F195": 135, "Al193–F195–H197": 54}, "imaginary_wavenumber_per_cm": 402, "stiff_vibrations_per_cm": [1405, 1692, 3030, 3368], "bonded_neighbours_Å": {"Al193": "O200 1.75, F181 1.86, F194 1.87, F196 1.89, F183 1.91, F174 2.08", "F195": "H197 0.96, Al44 1.93", "H197": "F195 0.96", "O198": "C199 1.22", "O200": "C199 1.32, Al193 1.75"}, "bader_charges_e": {"Al193": 2.64, "F195": -0.8, "H197": 0.8, "O198": -1.25, "O200": -1.38}, "gap_eV": {"r²SCAN+rVV10": 5.05, "HSE06-D3(BJ)": 6.24}, "dipole_e_Å": 0.75, "other_bonds_since_the_reactants": "Al44–F195 and F174–Al193 formed"}, {"state": "the path's end", "is": "a minimum", "energy_eV": -1.07, "lengths_Å": {"O200–Al193": 1.73, "H197–F195": 1.07, "H197–O198": 4.06, "F195–Al193": 5.25}, "stiff_vibrations_per_cm": [1304, 1391, 1748, 1794, 3020], "bonded_neighbours_Å": {"Al193": "O200 1.73, F181 1.84, F183 1.84, F196 1.84, F194 1.85", "F195": "H197 1.07, Al44 1.85", "H197": "F195 1.07, F182 1.24", "O198": "C199 1.21", "O200": "C199 1.33, Al193 1.73"}, "bader_charges_e": {"Al193": 2.63, "F195": -0.8, "H197": 0.75, "O198": -1.22, "O200": -1.4}, "gap_eV": {"r²SCAN+rVV10": 4.52, "HSE06-D3(BJ)": 5.72}, "dipole_e_Å": 0.65, "other_bonds_since_the_reactants": "Al44–F195 and F182–H197 formed"}, {"state": "the surface after the step", "is": "a minimum", "lengths_Å": {"O200–Al193": 1.73}, "stiff_vibrations_per_cm": [1389, 1751, 3025], "bonded_neighbours_Å": {"Al193": "O200 1.73, F181 1.83, F196 1.84, F183 1.84, F194 1.85", "O198": "C199 1.20", "O200": "C199 1.33, Al193 1.73"}, "bader_charges_e": {"Al193": 2.63, "O198": -1.22, "O200": -1.4}, "gap_eV": {"r²SCAN+rVV10": 4.38, "HSE06-D3(BJ)": 5.59}, "band_edges_from_the_vacuum_eV": {"r²SCAN+rVV10": {"highest_filled": -7.4, "lowest_empty": -3.02}, "HSE06-D3(BJ)": {"highest_filled": -8.35, "lowest_empty": -2.76}}, "dipole_e_Å": 0.44}, {"state": "the leaving gas", "is": "a molecule of HF", "lengths_Å": {"H197–F195": 0.92}, "stiff_vibrations_per_cm": [4091], "bonded_neighbours_Å": {"F195": "H197 0.92", "H197": "F195 0.92"}, "bader_charges_e": {"F195": -0.72, "H197": 0.72}, "homo_lumo_gap_eV": {"r²SCAN+rVV10": 9.74, "HSE06-D3(BJ)": 10.74}}]}, "structures": {"about": "Positions in Å of the reacting groups and the atoms that hold them, with the vacuum along +z. The minima and saddles are r²SCAN+rVV10's. The slab is periodic in its plane, so two bonded atoms may be printed a cell apart.", "the path's start": "Al44 0.61 7.30 14.61; F174 2.21 3.45 14.44; F181 3.52 0.84 16.38; F182 3.75 7.73 16.45; F183 1.01 3.31 16.56; Al193 2.31 2.01 17.18; F194 1.05 0.86 16.37; F195 2.46 3.01 18.57; F196 3.59 3.21 16.37; H197 2.39 2.31 19.91; O198 2.31 1.49 20.50; C199 2.22 0.48 19.71; O200 2.22 0.52 18.47; H201 2.14 -0.48 20.21", "saddle 1": "Al44 0.61 7.31 14.62; F174 2.22 3.42 14.50; F181 3.49 0.84 16.38; F182 3.76 7.75 16.44; F183 1.00 3.32 16.57; Al193 2.30 2.12 17.00; F194 1.07 0.84 16.39; F195 2.43 4.51 18.33; F196 3.62 3.23 16.40; H197 2.39 4.09 19.21; O198 2.31 3.11 20.35; C199 2.30 1.98 19.92; O200 2.32 1.64 18.66; H201 2.27 1.11 20.59", "saddle 2": "Al44 0.68 7.32 14.75; F174 2.25 3.17 14.76; F181 3.45 1.03 16.33; F182 3.72 7.54 16.50; F183 0.77 3.57 16.45; Al193 2.29 2.43 16.70; F194 1.07 1.06 16.36; F195 1.12 7.05 16.61; F196 3.87 3.40 16.34; H197 1.93 6.67 16.98; O198 2.36 5.05 18.01; C199 2.38 4.09 18.77; O200 2.35 2.83 18.41; H201 2.45 4.22 19.86", "the path's end": "Al44 0.67 7.32 14.78; F174 2.24 3.34 14.48; F181 3.51 0.87 16.37; F182 3.59 7.60 16.45; F183 1.04 3.40 16.54; Al193 2.30 2.13 16.95; F194 1.09 0.84 16.41; F195 1.31 7.26 16.51; F196 3.62 3.28 16.39; H197 2.37 7.43 16.60; O198 2.45 4.17 19.02; C199 2.42 3.04 19.44; O200 2.36 1.96 18.67; H201 2.46 2.79 20.51"}, "notes_on_the_results": {"doubts": ["The path's start lies 1.53 eV above the adsorbed complex. No path up to it was converged, so a higher saddle may lie there.", "DFT also converged a saddle 0.56 eV lower, on a proposed path that it didn't follow. That may belong to only a part of the step or lead to a poorer product, or the barrier may be that much lower.", "In the adsorbed complex, from which the barrier counts, the gas is bonded to Al42 and not to the reacting site. It binds there by 2.16 eV in r²SCAN+rVV10, so much of that value may be its release, and not the reaction's own barrier.", "This path leaves the surface 1.12 eV above its lowest form, so its reaction energy, and any rise to its products, overstate what the exchange has to cost once the metal atom can move."]}, "run_times": ["search for a molecule's low forms with the learned potential OrbMol-v2, 2 runs (2 to 5 atoms): 11 to 16 s each on 8 vCPUs (AMD EPYC).", "search for the step's paths with the learned potential PET-MAD and D3(BJ) (201 atoms): 10,043 s on 16 vCPUs (Intel Xeon).", "r²SCAN+rVV10 relaxation, with the learned potential PET-MAD choosing the steps, 10 runs (196 to 201 atoms): 77 to 410 s each on 16 vCPUs (AMD EPYC, AMD EPYC 9755, Intel Xeon).", "r²SCAN+rVV10 single point, with a search for lower electronic states, 15 runs (196 to 201 atoms): 101 to 399 s each on 16 vCPUs (AMD EPYC, AMD EPYC 9755, Intel Xeon, Intel Xeon 6975P-C).", "r²SCAN+rVV10 relaxation of a molecule in the DFT code, with the learned potential PET-MAD choosing the steps, 3 runs (2 to 5 atoms): 15 to 22 s each on 8 vCPUs (AMD EPYC).", "r²SCAN+rVV10 single point of a molecule in the DFT code, with a search for lower electronic states, 5 runs (2 to 5 atoms): 14 to 85 s each on 8 vCPUs (AMD EPYC, Intel Xeon).", "r²SCAN+rVV10 search for saddles and their ends in the DFT code, with the learned potential PET-MAD choosing the steps (201 atoms): 8,354 s on 16 vCPUs (AMD EPYC).", "rev-vdW-DF2 single point of a molecule in the DFT code, with a search for lower electronic states, 4 runs (2 to 5 atoms): 18 to 31 s each on 8 vCPUs (AMD EPYC).", "RPBE single point of a molecule in the DFT code, with a search for lower electronic states, 4 runs (2 to 5 atoms): 9 to 21 s each on 8 vCPUs (AMD EPYC).", "HSE06-D3(BJ) single point of a molecule in the DFT code, with a search for lower electronic states, 4 runs (2 to 5 atoms): 17 to 81 s each on 8 vCPUs (AMD EPYC, Intel Xeon).", "ωB97M-V single point of a molecule in the DFT code, with a search for lower electronic states, 4 runs (2 to 5 atoms): 48 to 93 s each on 8 vCPUs (AMD EPYC).", "rev-vdW-DF2 single point, with a search for lower electronic states, 3 runs (196 to 199 atoms): 75 to 223 s each on 16 vCPUs (AMD EPYC, AMD EPYC 9755).", "RPBE single point, with a search for lower electronic states, 3 runs (196 to 199 atoms): 69 to 175 s each on 16 vCPUs (AMD EPYC, AMD EPYC 9755, Intel Xeon).", "HSE06-D3(BJ) single point, with a search for lower electronic states, 2 runs (196 atoms): 17 to 19 s each on one H200.", "ωB97M-V single point, with a search for lower electronic states, 2 runs (196 atoms): 41 to 52 s each on one H200.", "rev-vdW-DF2 single points on 5 structures in the DFT code, with a search for lower electronic states (201 atoms): 579 s on 16 vCPUs (AMD EPYC).", "RPBE single points on 5 structures in the DFT code, with a search for lower electronic states (201 atoms): 547 s on 16 vCPUs (AMD EPYC).", "HSE06-D3(BJ) single points on 5 structures in the DFT code, with a search for lower electronic states (201 atoms): 113 s on one H100.", "ωB97M-V single points on 5 structures in the DFT code, with a search for lower electronic states (201 atoms): 268 s on one H100.", "r²SCAN+rVV10 force constants by finite differences in the DFT code, 6 runs (196 to 201 atoms): 873 to 2,956 s each on 16 vCPUs (AMD EPYC, Intel Xeon).", "r²SCAN+rVV10 force constants by finite differences in the DFT code, 2 runs (2 to 5 atoms): 44 to 152 s each on 8 vCPUs (AMD EPYC).", "search for bound states with the learned potential PET-MAD and D3(BJ) (201 atoms): 613 s on 16 vCPUs (Intel Xeon).", "search for low forms with the learned potential PET-MAD and D3(BJ), 3 runs (192 to 199 atoms): 2,288 to 7,269 s each on 16 vCPUs (AMD EPYC, Intel Xeon).", "search for low forms with the learned potential PET-MAD and D3(BJ) (196 atoms): 4,768 s on 32 vCPUs (AMD EPYC).", "HSE06-D3(BJ) single point, with a search for lower electronic states (199 atoms): 47 s on one H100.", "ωB97M-V single point, with a search for lower electronic states (199 atoms): 61 s on one H100.", "r²SCAN+rVV10 relaxation of a molecule in the DFT code, with the learned potential OrbMol-v2 choosing the steps, 2 runs (2 to 5 atoms): 12 to 16 s each on 16 vCPUs (AMD EPYC)."]}